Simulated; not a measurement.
{"formula": "Ba3Si6O9N4", "space_group": "P3", "property": "effective masses", "method": {"name": "r²SCAN without spin–orbit coupling or phonons, as the bare bands' conductivity masses, averaged over each edge's carriers at 300 K", "program": "The DFT code and BoltzTraP2 26.3.1"}, "notes": ["A carrier's mass is the harmonic mean over directions.", "The distance to the next band is the least at one k-point, among the states within 0.1 eV of the edge.", "Coordinates of k are in the reciprocal axes of the conventional cell.", "The remaining notes are on the crystal's structure and ground state.", "The gap in r²SCAN is typically 20 to 30% too narrow, by our tests."], "caution": "Some of these results are doubtful; see the notes after them.", "structure": {"cell": {"a": 7.256, "c": 6.794}, "sites": [["Ba", "1a", 0, 0, 0], ["Ba", "1b", "1/3", "2/3", 0.1279], ["Ba", "1c", "2/3", "1/3", 0.1893], ["Si", "3d", 0.0403, 0.7868, 0.4844], ["Si", "3d", 0.451, 0.0739, 0.6963], ["O", "3d", 0.0097, 0.7205, 0.257], ["O", "3d", 0.1187, 0.4106, 0.5449], ["O", "3d", 0.3925, 0.016, 0.9229], ["N", "1a", 0, 0, 0.5334], ["N", "3d", 0.4251, 0.2942, 0.6321]], "relaxed_in": "r²SCAN", "starting_structure": "a calculated one from the Materials Project"}, "values": {"electron_mass_mₑ": 0.46, "electron_masses_by_direction_mₑ": {"in the ab plane": 0.48, "along c": 0.42}, "electron_density_of_states_mass_mₑ": 0.45, "effective_density_of_conduction_states_at_300_K_per_cm3": 7.5e+18, "conduction_bottom_at": "Γ", "distance_to_the_next_conduction_band_eV": 0.93, "hole_mass_mₑ": 6.5, "hole_masses_by_direction_mₑ": {"in the ab plane": 5.1, "along c": 15}, "hole_density_of_states_mass_mₑ": 11, "effective_density_of_valence_states_at_300_K_per_cm3": 8.8e+20, "valence_top_at": "near k = (0.33, 0.33, 0.27)", "distance_to_the_next_valence_band_eV": 0.16}, "ground_state": {"method": "r²SCAN", "program": "dft", "energy_above_hull_meV_per_atom": 0, "magnetic_order": "none"}, "notes_on_the_results": {"on_the_method": {"known_error": "We have no test on bands as narrow as its holes', whose masses depend strongly on the functional, and whose real carriers often hop as small polarons, while in our tests the electrons' masses of 12 semiconductors were 8% off HSE06's."}}, "run_times": {"this_property": ["r²SCAN single point with band energies, 6 runs (22 atoms, 4×4×4 k-mesh): from 14 s (bands at 28 k-points) to 78 s (bands at 320 k-points) on 16 vCPUs (AMD EPYC), summing to 4.5 min.", "BoltzTraP2, band interpolation and Boltzmann transport (22 atoms, 4 bands, 370 irreducible k-points): 10 s on 4 vCPUs (Intel Xeon).", "Together these used 73 vCPU-minutes."]}}